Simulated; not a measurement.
{"formula": "Sr3Fe2O5Cl2", "space_group": "I4/mmm", "property": "surface energy and band edges", "of": {"face": "(0 0 1)", "termination": "Cl, with Sr at 1.15 Å beneath it as cut"}, "method": {"name": "r²SCAN+U (U = 2.5 eV on Fe) on a slab, with HSE06 for the band edges that are marked so", "program": "dft", "known_error": "Magnets with a gap are untested, and on ten faces of other crystals ionisation energies were on average 0.8 eV too low in r²SCAN and 0.4 eV off in HSE06, and up to 1.7 and 1.1 too low. No slab in those tests had a U."}, "notes": ["The slab was started in the crystal's magnetic order, and no other was tried at the face.", "The moments are sizes, for each element's outermost atoms, however deep those lie. Each is within a sphere whose radius is about 0.4 of its atom's shortest bond, so a change in that bond at the face changes the value by that alone.", "The cut breaks 12.8 Sr–Cl (3.35 Å) bonds per nm², for the two new faces together.", "With a U, the d or f electrons at a face may have several states, and no other was sought.", "The slab is bare and stoichiometric. A learned potential (PET-OMat) chose its cut and starting positions, from which r²SCAN+U relaxed it, with its middle held. A reconstruction may have been missed.", "The remaining notes are on the crystal's structure and ground state.", "In our tests on oxides, the gap in r²SCAN with a U missed measured ones by 0.5 eV on average, and was about as often too wide as too narrow.", "r²SCAN+U can choose the wrong magnetic order, or give one to a crystal that really has none."], "caution": "Some of these results are doubtful; see the notes after them.", "values": {"surface_energy_J_per_m2": 0.12, "ionisation_energy_eV": 5.99, "electron_affinity_eV": 3.35, "ionisation_energy_hse06_eV": 6.64, "electron_affinity_hse06_eV": 2.99, "gap_at_face_eV": 2.64, "tensile_surface_stress_averaged_over_directions_N_per_m": 0.7, "outer_atoms_move_out_from_slab_middle_A": {"Cl": 0.04}, "moment_within_spheres_of_topmost_atoms_μB": {"Fe": 3.76}, "their_moment_within_spheres_in_the_crystal_μB": {"Fe": 3.76}}, "structure": {"cell": {"a": 3.953, "c": 23.923}, "sites": [["Sr", "2a", 0, 0, 0], ["Sr", "4e", 0, 0, 0.1559], ["Fe", "4e", 0, 0, 0.4215], ["O", "2b", 0, 0, 0.5], ["O", "8g", 0, 0.5, 0.0894], ["Cl", "4e", 0, 0, 0.2959]], "relaxed_in": "r²SCAN+U (U = 2.5 eV on Fe)", "starting_structure": "a measured one from the Crystallography Open Database", "slab": {"atoms": 48, "thickness_A": 23.9, "surface_cell": {"a": 5.59, "b": 5.59, "gamma": 90.0}}}, "ground_state": {"method": "r²SCAN+U", "program": "dft", "energy_above_hull_meV_per_atom": 0, "magnetic_order": "antiferromagnetic"}, "notes_on_the_results": {"notes": ["The face is weakly bound and r²SCAN+U lacks long-range dispersion forces, so its surface energy may be too low."]}, "run_times": {"this_property": ["The learned potential PET-OMat, first guess at the structure, which DFT may not use (24 atoms): 10 s on 4 vCPUs (AMD EPYC).", "The learned potential PET-OMat, screening and relaxations of candidate slabs, 2 runs: 4.2 min (at most 96 atoms, 11 faces) and 4.7 min (at most 200 atoms, 2 faces) on 16 vCPUs.", "r²SCAN+U relaxation in a fixed cell, 2 runs (9 k-points, spin-polarised, cell with vacuum): 13 s (24 atoms, 4 steps) and 30 s (48 atoms, 2 steps) on 16 vCPUs (AMD EPYC).", "r²SCAN+U single point, 2 runs (24 atoms, spin-polarised, cell with vacuum): 30 s (9 k-points) and 32 s (16 k-points) on 4 vCPUs (Intel Xeon).", "r²SCAN+U single point, 2 runs (spin-polarised): 14 s (24 atoms, 48 k-points) and 33 s (48 atoms, 16 k-points, cell with vacuum) on 16 vCPUs.", "r²SCAN+U single point with band energies (48 atoms, 16 k-points, bands at 28 k-points, spin-polarised, cell with vacuum): 56 s on 16 vCPUs (AMD EPYC).", "r²SCAN+U single point with band energies (24 atoms, 20 k-points, bands at 1 k-point, spin-polarised): 28 s on 4 vCPUs (Intel Xeon).", "HSE06 single point with band energies (24 atoms, 20 k-points, bands at 7 k-points, spin-polarised): 71 s on 16 vCPUs (AMD EPYC).", "HSE06 single point (24 atoms, 9 k-points, spin-polarised, cell with vacuum): 74 s on 16 vCPUs (AMD EPYC).", "Together these used 3.8 vCPU-hours."]}}